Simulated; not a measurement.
{"formula": "AgAuS4", "space_group": "P2/c", "property": "infrared spectrum", "method": {"name": "r²SCAN, from the harmonic vibrations at Γ and the Born charges", "program": "dft", "known_error": "In our tests of r²SCAN on 200 measured infrared and Raman lines of 41 crystals, half of the frequencies were within 1.6% and nine in ten within 7%, soft ones worst, but no intensity was compared with a measurement."}, "notes": ["By symmetry, the optical modes are 7Ag + 8Bg, seen in Raman spectra alone; and 9Au + 9Bu, seen in infrared spectra alone.", "Only a few kinds of bond are examined in naming a mode's motion, so it may also stretch others.", "The lines are at their harmonic, transverse frequencies. Stability away from Γ wasn't calculated. Intensities are areas, averaged over directions and for a mole of the formula as it's written. A relative one has the largest as 100, and is null where symmetry forbids the line. Brackets give the direction of the field that is absorbed. Only the main shares of the kinetic energy are given.", "The values leave out spin–orbit coupling.", "The remaining notes are on the crystal's structure and ground state.", "r²SCAN puts Cu's and Ag's filled d levels too high, so such a compound's gap is typically 0.6 to 1.1 eV too narrow, and can close."], "caution": "Some of these results are doubtful; see the notes after them.", "structure": {"cell": {"a": 8.051, "b": 4.242, "c": 8.661, "beta": 121.95}, "sites": [["Ag", "2e", 0, 0.0151, 0.25], ["Au", "2b", 0.5, 0.5, 0], ["S", "4g", 0.2184, 0.4264, 0.2014], ["S", "4g", 0.2973, 0.1612, 0.0512]], "relaxed_in": "r²SCAN", "starting_structure": "a calculated one from the Open Quantum Materials Database"}, "values": {"infrared_active_lines": 18, "strongest_line_cm-1": 328, "its_intensity_km_per_mol": 86.5, "total_intensity_km_per_mol": 440, "highest_polar_longitudinal_frequency_cm-1": 480, "lines": [{"frequency_cm-1": 48, "symmetry": "Ag", "relative_intensity": null, "raman_active": true, "kinetic_energy": "Ag 97%"}, {"frequency_cm-1": 57, "symmetry": "Bg", "relative_intensity": null, "raman_active": true, "kinetic_energy": "Ag 98%"}, {"frequency_cm-1": 59, "symmetry": "Au (∥ b)", "relative_intensity": 9, "raman_active": false, "kinetic_energy": "Ag 70%, Au 24%"}, {"frequency_cm-1": 59, "symmetry": "Bu (⊥ b)", "relative_intensity": 27, "raman_active": false, "kinetic_energy": "Ag 72%, Au 21%"}, {"frequency_cm-1": 69, "symmetry": "Bu (⊥ b)", "relative_intensity": 6, "raman_active": false, "kinetic_energy": "Au 83%"}, {"frequency_cm-1": 70, "symmetry": "Bg", "relative_intensity": null, "raman_active": true, "kinetic_energy": "Ag 58%, S 42%"}, {"frequency_cm-1": 80, "symmetry": "Au (∥ b)", "relative_intensity": 0, "raman_active": false, "kinetic_energy": "Au 80%, S 19%"}, {"frequency_cm-1": 101, "symmetry": "Bg", "relative_intensity": null, "raman_active": true, "kinetic_energy": "S 69%, Ag 31%", "motion": "shifts S₂ groups"}, {"frequency_cm-1": 106, "symmetry": "Bu (⊥ b)", "relative_intensity": 13, "raman_active": false, "kinetic_energy": "Ag 64%, Au 29%"}, {"frequency_cm-1": 109, "symmetry": "Au (∥ b)", "relative_intensity": 6, "raman_active": false, "kinetic_energy": "Au 89%"}, {"frequency_cm-1": 128, "symmetry": "Ag", "relative_intensity": null, "raman_active": true, "kinetic_energy": "S 100%", "motion": "shifts S₂ groups"}, {"frequency_cm-1": 130, "symmetry": "Bu (⊥ b)", "relative_intensity": 23, "raman_active": false, "kinetic_energy": "S 91%", "motion": "shifts S₂ groups"}, {"frequency_cm-1": 152, "symmetry": "Au (∥ b)", "relative_intensity": 6, "raman_active": false, "kinetic_energy": "S 74%, Au 25%", "motion": "shifts S₂ groups"}, {"frequency_cm-1": 172, "symmetry": "Ag", "relative_intensity": null, "raman_active": true, "kinetic_energy": "S 97%", "motion": "shifts S₂ groups"}, {"frequency_cm-1": 181, "symmetry": "Bg", "relative_intensity": null, "raman_active": true, "kinetic_energy": "S 98%", "motion": "shifts S₂ groups"}, {"frequency_cm-1": 207, "symmetry": "Bu (⊥ b)", "relative_intensity": 29, "raman_active": false, "kinetic_energy": "S 79%, Au 18%", "motion": "stretches Ag–S"}, {"frequency_cm-1": 207, "symmetry": "Au (∥ b)", "relative_intensity": 39, "raman_active": false, "kinetic_energy": "S 93%", "motion": "shifts S₂ groups"}, {"frequency_cm-1": 222, "symmetry": "Ag", "relative_intensity": null, "raman_active": true, "kinetic_energy": "S 100%", "motion": "shifts S₂ groups"}, {"frequency_cm-1": 226, "symmetry": "Bg", "relative_intensity": null, "raman_active": true, "kinetic_energy": "S 91%", "motion": "shifts S₂ groups"}, {"frequency_cm-1": 230, "symmetry": "Bu (⊥ b)", "relative_intensity": 20, "raman_active": false, "kinetic_energy": "S 73%, Au 20%", "motion": "shifts S₂ groups"}, {"frequency_cm-1": 255, "symmetry": "Au (∥ b)", "relative_intensity": 0, "raman_active": false, "kinetic_energy": "S 97%", "motion": "shifts S₂ groups"}, {"frequency_cm-1": 270, "symmetry": "Bg", "relative_intensity": null, "raman_active": true, "kinetic_energy": "S 99%", "motion": "shifts S₂ groups"}, {"frequency_cm-1": 289, "symmetry": "Ag", "relative_intensity": null, "raman_active": true, "kinetic_energy": "S 100%", "motion": "turns S₂ groups"}, {"frequency_cm-1": 291, "symmetry": "Au (∥ b)", "relative_intensity": 15, "raman_active": false, "kinetic_energy": "S 87%", "motion": "stretches Au–S"}, {"frequency_cm-1": 297, "symmetry": "Ag", "relative_intensity": null, "raman_active": true, "kinetic_energy": "S 100%", "motion": "stretches Au–S"}, {"frequency_cm-1": 298, "symmetry": "Bu (⊥ b)", "relative_intensity": 88, "raman_active": false, "kinetic_energy": "S 78%, Au 22%", "motion": "stretches Au–S"}, {"frequency_cm-1": 321, "symmetry": "Bg", "relative_intensity": null, "raman_active": true, "kinetic_energy": "S 99%", "motion": "turns S₂ groups"}, {"frequency_cm-1": 328, "symmetry": "Bu (⊥ b)", "relative_intensity": 100, "raman_active": false, "kinetic_energy": "S 92%", "motion": "turns S₂ groups"}, {"frequency_cm-1": 335, "symmetry": "Au (∥ b)", "relative_intensity": 0, "raman_active": false, "kinetic_energy": "S 86%", "motion": "turns S₂ groups"}, {"frequency_cm-1": 450, "symmetry": "Bg", "relative_intensity": null, "raman_active": true, "kinetic_energy": "S 100%", "motion": "stretches S–S"}, {"frequency_cm-1": 469, "symmetry": "Au (∥ b)", "relative_intensity": 47, "raman_active": false, "kinetic_energy": "S 100%", "motion": "stretches S–S"}, {"frequency_cm-1": 474, "symmetry": "Ag", "relative_intensity": null, "raman_active": true, "kinetic_energy": "S 100%", "motion": "stretches S–S"}, {"frequency_cm-1": 478, "symmetry": "Bu (⊥ b)", "relative_intensity": 78, "raman_active": false, "kinetic_energy": "S 100%", "motion": "stretches S–S"}]}, "ground_state": {"method": "r²SCAN", "program": "dft", "energy_above_hull_meV_per_atom": 14, "magnetic_order": "none"}, "notes_on_the_results": {"notes": ["The second strongest line, at 298 cm⁻¹, is 88% as strong as the strongest, so a small error could make them change places.", "The Born charges, as means over directions and each element's atoms, are 1.34 for Ag, 0.54 for Au and −0.47 for S. A line's dipole needn't follow from the mean Born charges, since their principal values run from 1.04 to 1.87 for Ag, from −0.03 to 1.24 for Au and from −1.04 to 0.50 for S."]}, "run_times": {"this_property": ["r²SCAN DFPT Γ-point phonons, permittivity and Born charges with their ground state (12 atoms, 96 k-points, further k-points of its own for the field's response): 2.8 min on 16 vCPUs (Intel Xeon)."]}}